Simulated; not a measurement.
{"formula": "BiScS3", "space_group": "R3c", "property": "spontaneous polarisation and its reversal", "method": {"name": "r²SCAN, by the Berry phase along a path from a relaxed non-polar structure, at 0 K", "program": "The DFT code, with our own scripts for that structure, the path, the branch and the barrier", "known_error": "In our tests on 22 ferroelectric phases, the polarisation at 0 K was typically 28% from the one measured at finite temperature and usually too high, by half or more in all five with barriers under 5 meV per atom. At worst it was 6.6 times the measured one in SrBi₂Ta₂O₉ and 3.5 times in Sn₂P₂S₆, or 1.9 and 2.3 times other published values, which we took up only after seeing those misses. No measurement tests the barrier or the field."}, "notes": ["The polarisation is the change from the reference, a non-polar structure halfway to the reversed crystal, on the one branch that the Berry phase follows over 6 points of a path from there to the crystal, which are interpolated and not relaxed. It is the charge that this route carries, and one that moves other atoms, or turns whole molecules, can give another size or the opposite sign.", "The reference was relaxed with its symmetry held, and is given with its own axes, origin and order of sites.", "The shifts of the crystal's sites run from the reference to the crystal, and are measured from the mean of the S atoms.", "The reference is the top of the path. Another route could be easier.", "The ideal field comes from the path's steepest slope of the energy against the polarisation, with the whole crystal turning over at once. Real crystals switch at far lower fields, by moving the walls between domains, if they don't break down first.", "Of three far references that were found, DFT was given only the two that a learned potential, PET-OMat, chose after relaxing each itself. No value here is the potential's.", "Where a cation has a lone pair, as Pb, Bi and Sn can, r²SCAN can greatly overstate the polar distortion, as it did in PbTiO₃ and Sn₂P₂S₆.", "Spin–orbit coupling, which the path leaves out, may narrow the gap along it, and if it closes the gap the polarisation doesn't hold.", "The remaining notes are on the crystal's structure and ground state.", "Without spin–orbit coupling, the gap in r²SCAN of a compound of Pb, Bi or Po can be far wider than the real one, as it is in PbTe and Bi₂Te₃.", "With spin–orbit coupling a gap in r²SCAN is usually too narrow, so it needn't be nearer the real one than the gap without."], "caution": "Some of these results are doubtful; see the notes after them.", "structure": {"cell": {"a": 6.83, "c": 17.834}, "sites": [["Bi", "6a", 0, 0, 0], ["Sc", "6a", 0, 0, 0.1996], ["S", "18b", 0.0614, 0.3481, 0.2727]], "relaxed_in": "r²SCAN", "starting_structure": "a calculated one, made by putting other elements into a structure from the Materials Project or the Crystallography Open Database and relaxing it with the learned potential PET-OMat"}, "values": {"spontaneous_polarisation_μC_per_cm2": 64.9, "switching_barrier_upper_bound_meV_per_atom": 147, "polar_well_depth_upper_bound_meV_per_atom": 147, "ideal_switching_field_upper_bound_MV_per_cm": 26.5, "its_components_along_the_axes_μC_per_cm2": {"c": 64.9}, "quanta_between_branches_μC_per_cm2": {"c": 119}, "shifts_along_the_polarisation_Å": {"Bi": 1.08, "Sc": 0.18, "S": 0.0}, "reference_band_gap_eV": 0.55, "reference_energy_above_the_crystal_meV_per_atom": 147, "reference_structure": {"space_group": "R-3c", "cell": {"a": 6.972, "c": 16.322}, "sites": [["Bi", "6a", 0, 0, 0.25], ["Sc", "6b", 0, 0, 0], ["S", "18e", 0.3913, 0, 0.25]]}}, "ground_state": {"method": "r²SCAN", "program": "dft", "energy_above_hull_meV_per_atom": 38, "magnetic_order": "none"}, "notes_on_the_results": {"notes": ["The path has a gap at every point that was calculated.", "The search went on to far references, which take a large shear, or a shift of over 1.2 Å for some atom or 0.56 Å as a root mean square. Their paths' values are printed only for comparison, since a real crystal may well not switch by so long a route.", "A far one, in space group R-3c, lies 309 meV per atom above the crystal. Its unrelaxed path's barrier is 309 meV per atom, and it carries 54.1 μC/cm².", "A far one, in space group C2/c, lies 272 meV per atom above the crystal. It gives no polarisation, since it has no gap, or one under 0.15 eV, in r²SCAN (whose gaps are usually too narrow)."]}, "run_times": {"this_property": ["r²SCAN relaxation, 5 runs (10 atoms): from 7 s (108 k-points, 2 steps) to 26 s (48 k-points, 13 steps) on 4 vCPUs (AMD EPYC), summing to 61 s.", "r²SCAN relaxation (10 atoms, 180 k-points, 4 steps): 13 s on 16 vCPUs (AMD EPYC).", "r²SCAN single point, 2 runs (10 atoms): 8 s (243 k-points) and 8 s (162 k-points) on 4 vCPUs (AMD EPYC).", "r²SCAN single point (10 atoms, 384 k-points): 12 s on 16 vCPUs (AMD EPYC).", "r²SCAN single point with band energies, 5 runs (10 atoms): from 10 s (98 k-points, bands at 15 k-points) to 19 s (98 k-points, bands at 66 k-points) on 4 vCPUs (AMD EPYC), summing to 70 s.", "r²SCAN single point with Berry-phase polarisation, 15 runs (10 atoms, 7×7×7 k-mesh): 51 to 78 s each on 4 vCPUs (AMD EPYC), summing to 15 min.", "The learned potential PET-OMat, screening of polarisation-switching paths (10 atoms, 3 paths): 17 s on 4 vCPUs (AMD EPYC).", "Together these used 79 vCPU-minutes."]}}